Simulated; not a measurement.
{"formula": "Na2Zn(OH)4", "space_group": "P2_1/c", "property": "shifts of the vibrations at Γ with pressure", "method": {"name": "harmonic modes at Γ, from force constants by perturbation theory in r²SCAN, in cells with 2% less and more volume, with the shape and atoms relaxed", "program": "The DFT code, with our own scripts for the modes and their slopes", "known_error": "In our tests on 14 insulators without moments, half of 62 measured slopes, all under 10 cm⁻¹ per GPa, were met within 0.4, and nine in ten within 1.1."}, "notes": ["A Grüneisen parameter is −d ln ν/d ln V, and a slope is that times the frequency over the bulk modulus, both at zero pressure and 0 K.", "In our tests, two codes' Grüneisen parameters differed by up to 0.15 for lines above 170 cm⁻¹, and mostly by up to 0.4 for those from 90 to 150, and none under 90 was compared. For a line near 90 cm⁻¹ that pressure softens fast, they were −5.9 and −4.4.", "Polar modes are taken at their transverse frequencies.", "The cell's angles change too, so the axes' changes needn't add up to the volume's.", "The remaining notes are on the crystal's structure and ground state.", "The gap in r²SCAN is typically 20 to 30% too narrow, by our tests."], "caution": "The crystal's structure or ground state is in some doubt; see the notes after the results.", "values": {"highest_mode_slope_cm-1_per_GPa": -4.0, "highest_mode_gruneisen_parameter": -0.04, "least_gruneisen_parameter_of_modes_from_50_cm-1": -0.31, "modes": [{"frequency_cm-1": 76, "symmetry": "Bg", "allowed_in": "Raman", "gruneisen_parameter": 1.3, "slope_cm-1_per_GPa": 2.8, "kinetic_energy_and_motion": "Zn 58%, O 26%"}, {"frequency_cm-1": 77, "symmetry": "Au", "allowed_in": "infrared", "gruneisen_parameter": 2.4, "slope_cm-1_per_GPa": 5.3, "kinetic_energy_and_motion": "Zn 50%, O 26%, Na 22%"}, {"frequency_cm-1": 84, "symmetry": "Ag", "allowed_in": "Raman", "gruneisen_parameter": 1.6, "slope_cm-1_per_GPa": 3.8, "kinetic_energy_and_motion": "Zn 62%, O 27%"}, {"frequency_cm-1": 86, "symmetry": "Bu", "allowed_in": "infrared", "gruneisen_parameter": 1.1, "slope_cm-1_per_GPa": 2.6, "kinetic_energy_and_motion": "Zn 42%, O 34%, Na 22%"}, {"frequency_cm-1": 97, "symmetry": "Bg", "allowed_in": "Raman", "gruneisen_parameter": 0.9, "slope_cm-1_per_GPa": 2.6, "kinetic_energy_and_motion": "Zn 60%, O 27%"}, {"frequency_cm-1": 98, "symmetry": "Ag", "allowed_in": "Raman", "gruneisen_parameter": 0.6, "slope_cm-1_per_GPa": 1.8, "kinetic_energy_and_motion": "Zn 35%, Na 33%, O 29%"}, {"frequency_cm-1": 100, "symmetry": "Bg", "allowed_in": "Raman", "gruneisen_parameter": 0.7, "slope_cm-1_per_GPa": 2.0, "kinetic_energy_and_motion": "Zn 56%, O 33%"}, {"frequency_cm-1": 104, "symmetry": "Ag", "allowed_in": "Raman", "gruneisen_parameter": 2.5, "slope_cm-1_per_GPa": 7.5, "kinetic_energy_and_motion": "Zn 55%, O 41%"}, {"frequency_cm-1": 106, "symmetry": "Au", "allowed_in": "infrared", "gruneisen_parameter": 0.6, "slope_cm-1_per_GPa": 1.9, "kinetic_energy_and_motion": "Zn 46%, O 27%, Na 26%"}, {"frequency_cm-1": 110, "symmetry": "Bu", "allowed_in": "infrared", "gruneisen_parameter": 2.1, "slope_cm-1_per_GPa": 6.7, "kinetic_energy_and_motion": "Na 67%, O 30%"}, {"frequency_cm-1": 111, "symmetry": "Ag", "allowed_in": "Raman", "gruneisen_parameter": 1.0, "slope_cm-1_per_GPa": 3.2, "kinetic_energy_and_motion": "Na 52%, O 40%"}, {"frequency_cm-1": 114, "symmetry": "Bu", "allowed_in": "infrared", "gruneisen_parameter": 3.0, "slope_cm-1_per_GPa": 9.9, "kinetic_energy_and_motion": "O 41%, Na 35%, Zn 21%"}, {"frequency_cm-1": 118, "symmetry": "Au", "allowed_in": "infrared", "gruneisen_parameter": 1.6, "slope_cm-1_per_GPa": 5.5, "kinetic_energy_and_motion": "Na 59%, O 22%, Zn 19%"}, {"frequency_cm-1": 122, "symmetry": "Ag", "allowed_in": "Raman", "gruneisen_parameter": 1.9, "slope_cm-1_per_GPa": 6.5, "kinetic_energy_and_motion": "O 44%, Zn 34%, Na 21%"}, {"frequency_cm-1": 122, "symmetry": "Bg", "allowed_in": "Raman", "gruneisen_parameter": 2.9, "slope_cm-1_per_GPa": 10.4, "kinetic_energy_and_motion": "O 44%, Na 31%, Zn 19%"}, {"frequency_cm-1": 129, "symmetry": "Au", "allowed_in": "infrared", "gruneisen_parameter": 0.6, "slope_cm-1_per_GPa": 2.1, "kinetic_energy_and_motion": "Na 63%, O 29%"}, {"frequency_cm-1": 134, "symmetry": "Au", "allowed_in": "infrared", "gruneisen_parameter": 1.5, "slope_cm-1_per_GPa": 5.7, "kinetic_energy_and_motion": "O 62%, Na 23%; shifts OH groups"}, {"frequency_cm-1": 137, "symmetry": "Ag", "allowed_in": "Raman", "gruneisen_parameter": 2.5, "slope_cm-1_per_GPa": 9.8, "kinetic_energy_and_motion": "O 52%, Na 33%"}, {"frequency_cm-1": 137, "symmetry": "Bu", "allowed_in": "infrared", "gruneisen_parameter": 1.3, "slope_cm-1_per_GPa": 5.2, "kinetic_energy_and_motion": "Na 45%, Zn 29%, O 24%"}, {"frequency_cm-1": 137, "symmetry": "Bg", "allowed_in": "Raman", "gruneisen_parameter": 0.6, "slope_cm-1_per_GPa": 2.3, "kinetic_energy_and_motion": "O 62%, Na 29%; shifts OH groups"}, {"frequency_cm-1": 144, "symmetry": "Bg", "allowed_in": "Raman", "gruneisen_parameter": 1.1, "slope_cm-1_per_GPa": 4.5, "kinetic_energy_and_motion": "Na 47%, O 30%, Zn 21%"}, {"frequency_cm-1": 145, "symmetry": "Au", "allowed_in": "infrared", "gruneisen_parameter": 2.8, "slope_cm-1_per_GPa": 11.6, "kinetic_energy_and_motion": "O 45%, Na 27%, Zn 26%"}, {"frequency_cm-1": 150, "symmetry": "Bu", "allowed_in": "infrared", "gruneisen_parameter": 1.6, "slope_cm-1_per_GPa": 6.8, "kinetic_energy_and_motion": "Na 49%, O 36%"}, {"frequency_cm-1": 153, "symmetry": "Ag", "allowed_in": "Raman", "gruneisen_parameter": 0.8, "slope_cm-1_per_GPa": 3.6, "kinetic_energy_and_motion": "Na 63%, O 31%"}, {"frequency_cm-1": 164, "symmetry": "Bg", "allowed_in": "Raman", "gruneisen_parameter": 1.6, "slope_cm-1_per_GPa": 7.4, "kinetic_energy_and_motion": "Na 52%, O 42%"}, {"frequency_cm-1": 168, "symmetry": "Bu", "allowed_in": "infrared", "gruneisen_parameter": 0.7, "slope_cm-1_per_GPa": 3.5, "kinetic_energy_and_motion": "O 43%, Zn 34%, Na 21%"}, {"frequency_cm-1": 174, "symmetry": "Au", "allowed_in": "infrared", "gruneisen_parameter": 1.3, "slope_cm-1_per_GPa": 6.5, "kinetic_energy_and_motion": "Na 41%, O 39%, Zn 17%"}, {"frequency_cm-1": 175, "symmetry": "Bg", "allowed_in": "Raman", "gruneisen_parameter": 1.25, "slope_cm-1_per_GPa": 6.3, "kinetic_energy_and_motion": "Na 71%, O 24%"}, {"frequency_cm-1": 177, "symmetry": "Ag", "allowed_in": "Raman", "gruneisen_parameter": 0.82, "slope_cm-1_per_GPa": 4.2, "kinetic_energy_and_motion": "O 50%, Na 39%"}, {"frequency_cm-1": 178, "symmetry": "Bg", "allowed_in": "Raman", "gruneisen_parameter": 0.92, "slope_cm-1_per_GPa": 4.8, "kinetic_energy_and_motion": "Na 57%, O 39%"}, {"frequency_cm-1": 180, "symmetry": "Ag", "allowed_in": "Raman", "gruneisen_parameter": 0.89, "slope_cm-1_per_GPa": 4.6, "kinetic_energy_and_motion": "Na 60%, O 33%"}, {"frequency_cm-1": 188, "symmetry": "Bu", "allowed_in": "infrared", "gruneisen_parameter": 1.14, "slope_cm-1_per_GPa": 6.2, "kinetic_energy_and_motion": "O 61%, Na 30%; shifts OH groups"}, {"frequency_cm-1": 190, "symmetry": "Au", "allowed_in": "infrared", "gruneisen_parameter": 1.65, "slope_cm-1_per_GPa": 9.1, "kinetic_energy_and_motion": "Na 86%"}, {"frequency_cm-1": 194, "symmetry": "Au", "allowed_in": "infrared", "gruneisen_parameter": 0.54, "slope_cm-1_per_GPa": 3.0, "kinetic_energy_and_motion": "O 45%, Na 37%, Zn 17%"}, {"frequency_cm-1": 196, "symmetry": "Bu", "allowed_in": "infrared", "gruneisen_parameter": 1.75, "slope_cm-1_per_GPa": 9.9, "kinetic_energy_and_motion": "O 66%, Na 31%; shifts OH groups"}, {"frequency_cm-1": 198, "symmetry": "Bg", "allowed_in": "Raman", "gruneisen_parameter": 1.66, "slope_cm-1_per_GPa": 9.6, "kinetic_energy_and_motion": "O 73%, Na 17%; shifts OH groups"}, {"frequency_cm-1": 205, "symmetry": "Ag", "allowed_in": "Raman", "gruneisen_parameter": 1.2, "slope_cm-1_per_GPa": 7.1, "kinetic_energy_and_motion": "Na 71%, O 22%"}, {"frequency_cm-1": 209, "symmetry": "Bg", "allowed_in": "Raman", "gruneisen_parameter": 0.94, "slope_cm-1_per_GPa": 5.7, "kinetic_energy_and_motion": "Na 54%, O 43%"}, {"frequency_cm-1": 213, "symmetry": "Ag", "allowed_in": "Raman", "gruneisen_parameter": 1.54, "slope_cm-1_per_GPa": 9.5, "kinetic_energy_and_motion": "Na 53%, O 36%"}, {"frequency_cm-1": 215, "symmetry": "Au", "allowed_in": "infrared", "gruneisen_parameter": 0.89, "slope_cm-1_per_GPa": 5.5, "kinetic_energy_and_motion": "O 51%, Na 45%"}, {"frequency_cm-1": 219, "symmetry": "Bu", "allowed_in": "infrared", "gruneisen_parameter": 0.55, "slope_cm-1_per_GPa": 3.5, "kinetic_energy_and_motion": "O 48%, Na 25%, Zn 22%"}, {"frequency_cm-1": 229, "symmetry": "Ag", "allowed_in": "Raman", "gruneisen_parameter": 1.47, "slope_cm-1_per_GPa": 9.8, "kinetic_energy_and_motion": "Na 49%, O 43%"}, {"frequency_cm-1": 237, "symmetry": "Au", "allowed_in": "infrared", "gruneisen_parameter": 1.85, "slope_cm-1_per_GPa": 12.7, "kinetic_energy_and_motion": "O 59%, Na 36%; shifts OH groups"}, {"frequency_cm-1": 238, "symmetry": "Ag", "allowed_in": "Raman", "gruneisen_parameter": 1.03, "slope_cm-1_per_GPa": 7.1, "kinetic_energy_and_motion": "O 68%, Na 24%; shifts OH groups"}, {"frequency_cm-1": 239, "symmetry": "Bg", "allowed_in": "Raman", "gruneisen_parameter": 1.1, "slope_cm-1_per_GPa": 7.6, "kinetic_energy_and_motion": "O 47%, Na 46%"}, {"frequency_cm-1": 244, "symmetry": "Bg", "allowed_in": "Raman", "gruneisen_parameter": 1.46, "slope_cm-1_per_GPa": 10.3, "kinetic_energy_and_motion": "O 54%, Na 40%; shifts OH groups"}, {"frequency_cm-1": 246, "symmetry": "Bu", "allowed_in": "infrared", "gruneisen_parameter": 1.34, "slope_cm-1_per_GPa": 9.5, "kinetic_energy_and_motion": "O 62%, Na 29%; shifts OH groups"}, {"frequency_cm-1": 247, "symmetry": "Bu", "allowed_in": "infrared", "gruneisen_parameter": 1.39, "slope_cm-1_per_GPa": 10.0, "kinetic_energy_and_motion": "Na 56%, O 39%"}, {"frequency_cm-1": 252, "symmetry": "Au", "allowed_in": "infrared", "gruneisen_parameter": 1.3, "slope_cm-1_per_GPa": 9.5, "kinetic_energy_and_motion": "O 63%, Na 31%; shifts OH groups"}, {"frequency_cm-1": 255, "symmetry": "Ag", "allowed_in": "Raman", "gruneisen_parameter": 1.41, "slope_cm-1_per_GPa": 10.4, "kinetic_energy_and_motion": "O 66%, Na 25%; shifts OH groups"}, {"frequency_cm-1": 255, "symmetry": "Bg", "allowed_in": "Raman", "gruneisen_parameter": 1.26, "slope_cm-1_per_GPa": 9.3, "kinetic_energy_and_motion": "O 67%, Na 26%; shifts OH groups"}, {"frequency_cm-1": 260, "symmetry": "Au", "allowed_in": "infrared", "gruneisen_parameter": 1.08, "slope_cm-1_per_GPa": 8.1, "kinetic_energy_and_motion": "O 75%, Na 17%; shifts OH groups"}, {"frequency_cm-1": 263, "symmetry": "Bu", "allowed_in": "infrared", "gruneisen_parameter": 1.45, "slope_cm-1_per_GPa": 11.1, "kinetic_energy_and_motion": "O 64%, Na 32%; shifts OH groups"}, {"frequency_cm-1": 271, "symmetry": "Ag", "allowed_in": "Raman", "gruneisen_parameter": 1.43, "slope_cm-1_per_GPa": 11.2, "kinetic_energy_and_motion": "O 67%, Na 28%; shifts OH groups"}, {"frequency_cm-1": 278, "symmetry": "Bu", "allowed_in": "infrared", "gruneisen_parameter": 1.14, "slope_cm-1_per_GPa": 9.2, "kinetic_energy_and_motion": "O 58%, Na 33%; shifts OH groups"}, {"frequency_cm-1": 278, "symmetry": "Ag", "allowed_in": "Raman", "gruneisen_parameter": 1.03, "slope_cm-1_per_GPa": 8.3, "kinetic_energy_and_motion": "O 68%, Na 25%; shifts OH groups"}, {"frequency_cm-1": 281, "symmetry": "Bg", "allowed_in": "Raman", "gruneisen_parameter": 1.33, "slope_cm-1_per_GPa": 10.8, "kinetic_energy_and_motion": "O 63%, Na 30%; shifts OH groups"}, {"frequency_cm-1": 285, "symmetry": "Au", "allowed_in": "infrared", "gruneisen_parameter": 1.09, "slope_cm-1_per_GPa": 9.0, "kinetic_energy_and_motion": "O 72%, Na 20%; shifts OH groups"}, {"frequency_cm-1": 289, "symmetry": "Au", "allowed_in": "infrared", "gruneisen_parameter": 1.14, "slope_cm-1_per_GPa": 9.5, "kinetic_energy_and_motion": "O 64%, Na 29%; shifts OH groups"}, {"frequency_cm-1": 293, "symmetry": "Bu", "allowed_in": "infrared", "gruneisen_parameter": 1.3, "slope_cm-1_per_GPa": 11.0, "kinetic_energy_and_motion": "Na 51%, O 46%"}, {"frequency_cm-1": 302, "symmetry": "Bg", "allowed_in": "Raman", "gruneisen_parameter": 1.21, "slope_cm-1_per_GPa": 10.6, "kinetic_energy_and_motion": "O 60%, Na 34%; shifts OH groups"}, {"frequency_cm-1": 319, "symmetry": "Au", "allowed_in": "infrared", "gruneisen_parameter": 1.66, "slope_cm-1_per_GPa": 15.3, "kinetic_energy_and_motion": "O 83%; shifts OH groups"}, {"frequency_cm-1": 322, "symmetry": "Ag", "allowed_in": "Raman", "gruneisen_parameter": 1.5, "slope_cm-1_per_GPa": 14.0, "kinetic_energy_and_motion": "O 81%; shifts OH groups"}, {"frequency_cm-1": 340, "symmetry": "Bu", "allowed_in": "infrared", "gruneisen_parameter": 1.45, "slope_cm-1_per_GPa": 14.3, "kinetic_energy_and_motion": "O 80%; shifts OH groups"}, {"frequency_cm-1": 349, "symmetry": "Bg", "allowed_in": "Raman", "gruneisen_parameter": 1.35, "slope_cm-1_per_GPa": 13.6, "kinetic_energy_and_motion": "O 71%, Na 19%; shifts OH groups"}, {"frequency_cm-1": 391, "symmetry": "Ag", "allowed_in": "Raman", "gruneisen_parameter": 0.88, "slope_cm-1_per_GPa": 10.0, "kinetic_energy_and_motion": "O 82%, Zn 15%; shifts OH groups"}, {"frequency_cm-1": 396, "symmetry": "Au", "allowed_in": "infrared", "gruneisen_parameter": 0.89, "slope_cm-1_per_GPa": 10.2, "kinetic_energy_and_motion": "O 76%, Zn 17%; shifts OH groups"}, {"frequency_cm-1": 403, "symmetry": "Bg", "allowed_in": "Raman", "gruneisen_parameter": 0.79, "slope_cm-1_per_GPa": 9.3, "kinetic_energy_and_motion": "O 81%; shifts OH groups"}, {"frequency_cm-1": 408, "symmetry": "Bu", "allowed_in": "infrared", "gruneisen_parameter": 0.61, "slope_cm-1_per_GPa": 7.2, "kinetic_energy_and_motion": "O 83%; shifts OH groups"}, {"frequency_cm-1": 415, "symmetry": "Au", "allowed_in": "infrared", "gruneisen_parameter": 0.56, "slope_cm-1_per_GPa": 6.8, "kinetic_energy_and_motion": "O 81%; shifts OH groups"}, {"frequency_cm-1": 415, "symmetry": "Bu", "allowed_in": "infrared", "gruneisen_parameter": 0.64, "slope_cm-1_per_GPa": 7.7, "kinetic_energy_and_motion": "O 82%; shifts OH groups"}, {"frequency_cm-1": 423, "symmetry": "Bg", "allowed_in": "Raman", "gruneisen_parameter": 0.52, "slope_cm-1_per_GPa": 6.3, "kinetic_energy_and_motion": "O 81%; shifts OH groups"}, {"frequency_cm-1": 427, "symmetry": "Ag", "allowed_in": "Raman", "gruneisen_parameter": 0.57, "slope_cm-1_per_GPa": 7.0, "kinetic_energy_and_motion": "O 85%; shifts OH groups"}, {"frequency_cm-1": 463, "symmetry": "Au", "allowed_in": "infrared", "gruneisen_parameter": 0.51, "slope_cm-1_per_GPa": 6.8, "kinetic_energy_and_motion": "O 87%; shifts OH groups"}, {"frequency_cm-1": 463, "symmetry": "Ag", "allowed_in": "Raman", "gruneisen_parameter": 0.47, "slope_cm-1_per_GPa": 6.3, "kinetic_energy_and_motion": "O 86%; shifts OH groups"}, {"frequency_cm-1": 463, "symmetry": "Bu", "allowed_in": "infrared", "gruneisen_parameter": 0.67, "slope_cm-1_per_GPa": 8.9, "kinetic_energy_and_motion": "O 76%, H 16%; shifts OH groups"}, {"frequency_cm-1": 466, "symmetry": "Bg", "allowed_in": "Raman", "gruneisen_parameter": 0.52, "slope_cm-1_per_GPa": 7.0, "kinetic_energy_and_motion": "O 76%; shifts OH groups"}, {"frequency_cm-1": 482, "symmetry": "Bu", "allowed_in": "infrared", "gruneisen_parameter": 0.78, "slope_cm-1_per_GPa": 10.9, "kinetic_energy_and_motion": "O 68%, H 25%; shifts OH groups"}, {"frequency_cm-1": 486, "symmetry": "Ag", "allowed_in": "Raman", "gruneisen_parameter": 0.69, "slope_cm-1_per_GPa": 9.7, "kinetic_energy_and_motion": "O 78%, H 15%; shifts OH groups"}, {"frequency_cm-1": 488, "symmetry": "Bg", "allowed_in": "Raman", "gruneisen_parameter": 0.9, "slope_cm-1_per_GPa": 12.7, "kinetic_energy_and_motion": "O 58%, H 38%; shifts OH groups"}, {"frequency_cm-1": 502, "symmetry": "Bu", "allowed_in": "infrared", "gruneisen_parameter": 0.86, "slope_cm-1_per_GPa": 12.5, "kinetic_energy_and_motion": "H 53%, O 39%"}, {"frequency_cm-1": 506, "symmetry": "Au", "allowed_in": "infrared", "gruneisen_parameter": 0.54, "slope_cm-1_per_GPa": 8.0, "kinetic_energy_and_motion": "O 86%; shifts OH groups"}, {"frequency_cm-1": 514, "symmetry": "Bg", "allowed_in": "Raman", "gruneisen_parameter": 0.84, "slope_cm-1_per_GPa": 12.5, "kinetic_energy_and_motion": "O 44%, H 43%"}, {"frequency_cm-1": 521, "symmetry": "Ag", "allowed_in": "Raman", "gruneisen_parameter": 1.21, "slope_cm-1_per_GPa": 18.3, "kinetic_energy_and_motion": "H 79%, O 18%; turns OH groups"}, {"frequency_cm-1": 539, "symmetry": "Au", "allowed_in": "infrared", "gruneisen_parameter": 1.15, "slope_cm-1_per_GPa": 18.0, "kinetic_energy_and_motion": "H 85%; turns OH groups"}, {"frequency_cm-1": 646, "symmetry": "Bg", "allowed_in": "Raman", "gruneisen_parameter": 1.19, "slope_cm-1_per_GPa": 22.2, "kinetic_energy_and_motion": "H 93%; turns OH groups"}, {"frequency_cm-1": 650, "symmetry": "Bu", "allowed_in": "infrared", "gruneisen_parameter": 1.36, "slope_cm-1_per_GPa": 25.5, "kinetic_energy_and_motion": "H 95%; turns OH groups"}, {"frequency_cm-1": 653, "symmetry": "Ag", "allowed_in": "Raman", "gruneisen_parameter": 1.37, "slope_cm-1_per_GPa": 25.9, "kinetic_energy_and_motion": "H 97%; turns OH groups"}, {"frequency_cm-1": 658, "symmetry": "Au", "allowed_in": "infrared", "gruneisen_parameter": 1.46, "slope_cm-1_per_GPa": 27.8, "kinetic_energy_and_motion": "H 96%; turns OH groups"}, {"frequency_cm-1": 671, "symmetry": "Ag", "allowed_in": "Raman", "gruneisen_parameter": 1.36, "slope_cm-1_per_GPa": 26.5, "kinetic_energy_and_motion": "H 96%; turns OH groups"}, {"frequency_cm-1": 683, "symmetry": "Au", "allowed_in": "infrared", "gruneisen_parameter": 1.35, "slope_cm-1_per_GPa": 26.7, "kinetic_energy_and_motion": "H 95%; turns OH groups"}, {"frequency_cm-1": 708, "symmetry": "Bg", "allowed_in": "Raman", "gruneisen_parameter": 1.46, "slope_cm-1_per_GPa": 29.9, "kinetic_energy_and_motion": "H 95%; turns OH groups"}, {"frequency_cm-1": 711, "symmetry": "Bu", "allowed_in": "infrared", "gruneisen_parameter": 1.31, "slope_cm-1_per_GPa": 26.9, "kinetic_energy_and_motion": "H 96%; turns OH groups"}, {"frequency_cm-1": 764, "symmetry": "Bu", "allowed_in": "infrared", "gruneisen_parameter": 0.68, "slope_cm-1_per_GPa": 15.1, "kinetic_energy_and_motion": "H 96%; turns OH groups"}, {"frequency_cm-1": 771, "symmetry": "Au", "allowed_in": "infrared", "gruneisen_parameter": 0.85, "slope_cm-1_per_GPa": 18.9, "kinetic_energy_and_motion": "H 96%; turns OH groups"}, {"frequency_cm-1": 794, "symmetry": "Bg", "allowed_in": "Raman", "gruneisen_parameter": 0.81, "slope_cm-1_per_GPa": 18.7, "kinetic_energy_and_motion": "H 95%; turns OH groups"}, {"frequency_cm-1": 805, "symmetry": "Ag", "allowed_in": "Raman", "gruneisen_parameter": 0.93, "slope_cm-1_per_GPa": 21.7, "kinetic_energy_and_motion": "H 95%; turns OH groups"}, {"frequency_cm-1": 833, "symmetry": "Ag", "allowed_in": "Raman", "gruneisen_parameter": 0.38, "slope_cm-1_per_GPa": 9.2, "kinetic_energy_and_motion": "H 95%; turns OH groups"}, {"frequency_cm-1": 840, "symmetry": "Bu", "allowed_in": "infrared", "gruneisen_parameter": 0.35, "slope_cm-1_per_GPa": 8.6, "kinetic_energy_and_motion": "H 95%; turns OH groups"}, {"frequency_cm-1": 846, "symmetry": "Au", "allowed_in": "infrared", "gruneisen_parameter": 0.44, "slope_cm-1_per_GPa": 10.8, "kinetic_energy_and_motion": "H 95%; turns OH groups"}, {"frequency_cm-1": 852, "symmetry": "Bg", "allowed_in": "Raman", "gruneisen_parameter": 0.32, "slope_cm-1_per_GPa": 7.9, "kinetic_energy_and_motion": "H 94%; turns OH groups"}, {"frequency_cm-1": 875, "symmetry": "Au", "allowed_in": "infrared", "gruneisen_parameter": 0.97, "slope_cm-1_per_GPa": 24.7, "kinetic_energy_and_motion": "H 95%; turns OH groups"}, {"frequency_cm-1": 885, "symmetry": "Ag", "allowed_in": "Raman", "gruneisen_parameter": 0.86, "slope_cm-1_per_GPa": 22.1, "kinetic_energy_and_motion": "H 95%; turns OH groups"}, {"frequency_cm-1": 888, "symmetry": "Au", "allowed_in": "infrared", "gruneisen_parameter": 0.84, "slope_cm-1_per_GPa": 21.6, "kinetic_energy_and_motion": "H 95%; turns OH groups"}, {"frequency_cm-1": 894, "symmetry": "Ag", "allowed_in": "Raman", "gruneisen_parameter": 0.98, "slope_cm-1_per_GPa": 25.3, "kinetic_energy_and_motion": "H 95%; turns OH groups"}, {"frequency_cm-1": 901, "symmetry": "Bg", "allowed_in": "Raman", "gruneisen_parameter": 1.01, "slope_cm-1_per_GPa": 26.3, "kinetic_energy_and_motion": "H 93%; turns OH groups"}, {"frequency_cm-1": 904, "symmetry": "Bu", "allowed_in": "infrared", "gruneisen_parameter": 1.08, "slope_cm-1_per_GPa": 28.2, "kinetic_energy_and_motion": "H 95%; turns OH groups"}, {"frequency_cm-1": 939, "symmetry": "Bu", "allowed_in": "infrared", "gruneisen_parameter": 1.0, "slope_cm-1_per_GPa": 27.2, "kinetic_energy_and_motion": "H 95%; turns OH groups"}, {"frequency_cm-1": 954, "symmetry": "Bg", "allowed_in": "Raman", "gruneisen_parameter": 1.01, "slope_cm-1_per_GPa": 27.9, "kinetic_energy_and_motion": "H 95%; turns OH groups"}, {"frequency_cm-1": 1136, "symmetry": "Au", "allowed_in": "infrared", "gruneisen_parameter": 0.74, "slope_cm-1_per_GPa": 24.3, "kinetic_energy_and_motion": "H 97%; turns OH groups"}, {"frequency_cm-1": 1141, "symmetry": "Ag", "allowed_in": "Raman", "gruneisen_parameter": 0.71, "slope_cm-1_per_GPa": 23.6, "kinetic_energy_and_motion": "H 97%; turns OH groups"}, {"frequency_cm-1": 1142, "symmetry": "Bg", "allowed_in": "Raman", "gruneisen_parameter": 0.72, "slope_cm-1_per_GPa": 23.9, "kinetic_energy_and_motion": "H 97%; turns OH groups"}, {"frequency_cm-1": 1143, "symmetry": "Bu", "allowed_in": "infrared", "gruneisen_parameter": 0.74, "slope_cm-1_per_GPa": 24.4, "kinetic_energy_and_motion": "H 97%; turns OH groups"}, {"frequency_cm-1": 3490, "symmetry": "Ag", "allowed_in": "Raman", "gruneisen_parameter": -0.26, "slope_cm-1_per_GPa": -26.6, "kinetic_energy_and_motion": "H 94%; stretches O–H"}, {"frequency_cm-1": 3492, "symmetry": "Bg", "allowed_in": "Raman", "gruneisen_parameter": -0.26, "slope_cm-1_per_GPa": -26.3, "kinetic_energy_and_motion": "H 94%; stretches O–H"}, {"frequency_cm-1": 3496, "symmetry": "Au", "allowed_in": "infrared", "gruneisen_parameter": -0.26, "slope_cm-1_per_GPa": -26.2, "kinetic_energy_and_motion": "H 94%; stretches O–H"}, {"frequency_cm-1": 3498, "symmetry": "Bu", "allowed_in": "infrared", "gruneisen_parameter": -0.26, "slope_cm-1_per_GPa": -26.0, "kinetic_energy_and_motion": "H 94%; stretches O–H"}, {"frequency_cm-1": 3626, "symmetry": "Ag", "allowed_in": "Raman", "gruneisen_parameter": -0.31, "slope_cm-1_per_GPa": -33.0, "kinetic_energy_and_motion": "H 94%; stretches O–H"}, {"frequency_cm-1": 3627, "symmetry": "Au", "allowed_in": "infrared", "gruneisen_parameter": -0.31, "slope_cm-1_per_GPa": -32.6, "kinetic_energy_and_motion": "H 94%; stretches O–H"}, {"frequency_cm-1": 3629, "symmetry": "Bu", "allowed_in": "infrared", "gruneisen_parameter": -0.31, "slope_cm-1_per_GPa": -32.5, "kinetic_energy_and_motion": "H 94%; stretches O–H"}, {"frequency_cm-1": 3633, "symmetry": "Bg", "allowed_in": "Raman", "gruneisen_parameter": -0.3, "slope_cm-1_per_GPa": -31.8, "kinetic_energy_and_motion": "H 94%; stretches O–H"}, {"frequency_cm-1": 3652, "symmetry": "Ag", "allowed_in": "Raman", "gruneisen_parameter": -0.26, "slope_cm-1_per_GPa": -27.8, "kinetic_energy_and_motion": "H 94%; stretches O–H"}, {"frequency_cm-1": 3656, "symmetry": "Au", "allowed_in": "infrared", "gruneisen_parameter": -0.25, "slope_cm-1_per_GPa": -26.6, "kinetic_energy_and_motion": "H 94%; stretches O–H"}, {"frequency_cm-1": 3657, "symmetry": "Bg", "allowed_in": "Raman", "gruneisen_parameter": -0.25, "slope_cm-1_per_GPa": -26.4, "kinetic_energy_and_motion": "H 94%; stretches O–H"}, {"frequency_cm-1": 3659, "symmetry": "Bu", "allowed_in": "infrared", "gruneisen_parameter": -0.24, "slope_cm-1_per_GPa": -25.8, "kinetic_energy_and_motion": "H 94%; stretches O–H"}, {"frequency_cm-1": 3750, "symmetry": "Ag", "allowed_in": "Raman", "gruneisen_parameter": -0.04, "slope_cm-1_per_GPa": -4.0, "kinetic_energy_and_motion": "H 94%; stretches O–H"}, {"frequency_cm-1": 3751, "symmetry": "Bg", "allowed_in": "Raman", "gruneisen_parameter": -0.04, "slope_cm-1_per_GPa": -3.8, "kinetic_energy_and_motion": "H 94%; stretches O–H"}, {"frequency_cm-1": 3751, "symmetry": "Bu", "allowed_in": "infrared", "gruneisen_parameter": -0.04, "slope_cm-1_per_GPa": -3.9, "kinetic_energy_and_motion": "H 94%; stretches O–H"}, {"frequency_cm-1": 3751, "symmetry": "Au", "allowed_in": "infrared", "gruneisen_parameter": -0.04, "slope_cm-1_per_GPa": -4.0, "kinetic_energy_and_motion": "H 94%; stretches O–H"}], "bulk_modulus_GPa": 35, "percent_change_of_axes_for_1_percent_of_volume": {"a": 0.35, "b": 0.38, "c": 0.34}}, "structure": {"cell": {"a": 7.775, "b": 6.411, "c": 10.917, "beta": 129.75}, "sites": [["Na", "4e", 0.0084, 0.0607, 0.2825], ["Na", "4e", 0.4852, 0.75, 0.9932], ["Zn", "4e", 0.1845, 0.246, 0.6319], ["O", "4e", 0.1291, 0.7338, 0.9456], ["O", "4e", 0.182, 0.174, 0.9603], ["O", "4e", 0.3283, 0.0228, 0.2895], ["O", "4e", 0.3259, -0.0076, 0.7593], ["H", "4e", 0.2092, 0.6724, 0.0503], ["H", "4e", 0.1827, 0.0233, 0.973], ["H", "4e", 0.2673, 0.602, 0.7253], ["H", "4e", 0.4526, 0.5283, 0.2628]], "relaxed_in": "r²SCAN", "starting_structure": "a measured one from the Crystallography Open Database"}, "ground_state": {"method": "r²SCAN", "program": "dft", "energy_above_hull_meV_per_atom": 0, "magnetic_order": "none"}, "notes_on_the_results": {"notes": ["A separate calculation of its harmonic spectrum, by frozen waves, found no imaginary mode at its own wavevectors.", "The remaining notes are on the crystal's structure and ground state.", "Its volume ends 5% smaller than in the measured structure from which it began, which is beyond the usual error."]}, "run_times": {"this_property": ["r²SCAN relaxation in a fixed cell, 9 runs (44 atoms, 90 k-points): from 16 s (2 steps) to 43 s (5 steps) on 16 vCPUs (AMD EPYC), summing to 4.4 min.", "r²SCAN DFPT Γ-point phonons with their ground state, 3 runs (44 atoms, 24 k-points): 88 s to 2.1 min each on 16 vCPUs (Intel Xeon), summing to 5.5 min.", "Together these used 2.6 vCPU-hours."]}}